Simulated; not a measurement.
{"formula": "ScRhAl2", "space_group": "Pnma", "property": "Bader charges", "method": {"name": "r²SCAN, with Bader's analysis of the density", "program": "our DFT code", "known_error": "In our tests on over 100 crystals, our DFT code's and VASP's mean charges of an element differed by 0.01 e in the median, and by about 0.3 e at most, in perchlorates, where our DFT code's match a calculation with all the electrons."}, "notes": ["Sites are numbered by element in the order of the structure's list, and are given only where an element's atoms differ by 0.05 e or more.", "A Bader charge is not an oxidation state: in a salt it's usually smaller, and in an alloy it also counts how the atoms share the space.", "Our own script averages the atoms' charges, and gives any maximum of the density on a bond between two like atoms of a non-metal or metalloid to those atoms.", "Electrons between the atoms, as in an electride, count as an atom's unless the density has a maximum there."], "structure": {"cell": {"a": 14.52, "b": 7.055, "c": 5.313}, "sites": [["Sc", "4c", 0.0992, 0.25, 0.228], ["Sc", "4c", 0.3634, 0.25, 0.955], ["Rh", "4c", 0.1885, 0.25, 0.6933], ["Rh", "4c", 0.4263, 0.25, 0.4866], ["Al", "8d", 0.0396, 0.0563, 0.741], ["Al", "8d", 0.2133, 0.5473, 0.9263]], "relaxed_in": "r²SCAN", "starting_structure": "a calculated one from the Alexandria database"}, "values": {"mean_charges_e": {"Sc": 1.56, "Rh": -3.9, "Al": 1.17}, "charges_of_unlike_sites_e": {"Rh1": -4.07, "Rh2": -3.74, "Al1": 1.02, "Al2": 1.33}, "mean_basin_volumes_Å3": {"Sc": 11.7, "Rh": 33.6, "Al": 11.3}}, "ground_state": {"method": "r²SCAN", "program": "our DFT code", "energy_above_hull_meV_per_atom": 48, "magnetic_order": "none"}, "run_times": {"this_property": ["Our DFT code, r²SCAN single point with Bader charges (32 atoms, 180 k-points): 83 s on 16 vCPUs (Intel Xeon)."]}}